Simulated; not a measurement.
{"formula": "CsRb2CaF5", "space_group": "Immm", "property": "refractive index and optical absorption", "method": {"name": "r²SCAN by independent particles, moved to HSE06's gap, without excitons, local fields, phonons or spin–orbit coupling", "program": "dft", "known_error": "In our tests on 54 crystals with direct gaps over 1.2 eV, it missed the refractive index measured below the gap by 3% on average, while Abbe numbers were about a quarter too high, and absorption near the edge was often only half the measured."}, "notes": ["The onsets rest on HSE06's gap, which is too narrow in such halides, and leave out excitons, which lower a real edge and so take back part of that error. In our tests on five, that gap lay from 1.5 eV under the measured edge of absorption to 0.3 above it.", "The remaining notes are on the crystal's structure and ground state.", "The gap of a halide in r²SCAN is typically 25 to 35% too narrow, by our tests."], "values": {"refractive_index_at_long_wavelengths": 1.45, "electronic_permittivity": 2.1, "refractive_index_at_589_nm": 1.46, "refractive_index_at_589_nm_by_polarisation": {"along a": 1.46, "along b": 1.45, "along c": 1.46}, "birefringence_at_long_wavelengths": 0.006, "birefringence_at_589_nm": 0.006, "abbe_number": 90, "onset_of_direct_absorption_at_1_per_μm_eV": 7.89, "onset_above_band_gap_eV": 0.14, "onset_of_direct_absorption_at_10_per_μm_eV": 9.18, "direct_absorption_at_589_nm_per_μm": 0, "efficiency_of_an_ideal_solar_cell_0.5_μm_thick_by_direct_absorption_percent": 0.0}, "structure": {"cell": {"a": 4.401, "b": 6.581, "c": 13.166}, "sites": [["Cs", "2a", 0, 0, 0], ["Rb", "4j", 0.5, 0, 0.2844], ["Ca", "2c", 0.5, 0.5, 0], ["F", "2d", 0.5, 0, 0.5], ["F", "8l", 0, 0.2341, 0.3751]], "relaxed_in": "r²SCAN", "starting_structure": "a calculated one from the Alexandria database"}, "ground_state": {"method": "r²SCAN", "program": "dft", "energy_above_hull_meV_per_atom": 16, "magnetic_order": "none"}, "notes_on_the_results": {"notes": ["Every transition is moved up by 1.25 eV, which makes the least direct gap 7.75 eV, as in HSE06. That is also its band gap.", "The transition across r²SCAN's least direct gap, at Γ, is weak: its Kane energy 2|p|²/m is 0.98 eV, as a mean over polarisations (0.00 along a, 2.9 along b and 0.00 along c). That is summed over the 2 transitions within about 0.03 eV of the lowest. The first transition at that point whose mean Kane energy is 1 eV or more lies 0.17 eV higher.", "Some polarisation reaches 1 per μm at 7.77 eV, and at 8.02 eV all of them do, a spread of 0.26 eV. By axis, it is first reached at 8.02 eV along a, 7.77 eV along b and 7.93 eV along c.", "Up to 15 eV, the mean ε₂, smoothed by 0.1 eV, has peaks of 1.9 at 11.3 eV and 2.2 at 14.1 eV."]}, "run_times": {"this_property": ["HSE06 single point with band energies (9 atoms, 36 k-points, bands at 3 k-points): 13 s on 16 vCPUs (Intel Xeon).", "r²SCAN single point with independent-particle optics (9 atoms, 120 k-points, 60-point k-mesh for the optics, 81 bands, k·p interpolation between the k-points): 38 s on 4 vCPUs (Intel Xeon).", "r²SCAN single point with independent-particle optics (9 atoms, 120 k-points, 1 k-point for the optics, 29 empty bands): 13 s on 4 vCPUs (Intel Xeon).", "Together these used 6.9 vCPU-minutes."]}}